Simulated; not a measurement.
{"formula": "Y2NiIr3Si4", "space_group": "P-4m2", "property": "Bader charges", "method": {"name": "r²SCAN, with Bader's analysis of the density", "program": "our DFT code", "known_error": "In our tests on over 100 crystals, our DFT code's and VASP's mean charges of an element differed by 0.01 e in the median, and by about 0.3 e at most, in perchlorates, where our DFT code's match a calculation with all the electrons."}, "notes": ["Sites are numbered by element in the order of the structure's list, and are given only where an element's atoms differ by 0.05 e or more.", "A Bader charge is not an oxidation state: in a salt it's usually smaller, and in an alloy it also counts how the atoms share the space.", "Our own script averages the atoms' charges, and gives any maximum of the density on a bond between two like atoms of a non-metal or metalloid to those atoms.", "Electrons between the atoms, as in an electride, count as an atom's unless the density has a maximum there.", "The values leave out spin–orbit coupling."], "caution": "The crystal's structure or ground state is in some doubt; see the notes after the results.", "values": {"mean_charges_e": {"Y": 1.81, "Ni": -0.28, "Ir": -2.37, "Si": 0.94}, "charges_of_unlike_sites_e": {"Ir1": -1.94, "Ir2": -2.58, "Si1": 1.18, "Si2": 1.21, "Si3": 0.69}, "mean_basin_volumes_Å3": {"Y": 14.3, "Ni": 13.8, "Ir": 25.0, "Si": 11.3}}, "structure": {"cell": {"a": 4.061, "c": 9.877}, "sites": [["Y", "2g", 0, 0.5, 0.2513], ["Ni", "1a", 0, 0, 0], ["Ir", "1b", 0.5, 0.5, 0], ["Ir", "2g", 0, 0.5, 0.6309], ["Si", "1c", 0.5, 0.5, 0.5], ["Si", "1d", 0, 0, 0.5], ["Si", "2g", 0, 0.5, 0.8713]], "relaxed_in": "r²SCAN", "starting_structure": "a calculated one from the Alexandria database"}, "ground_state": {"method": "r²SCAN", "program": "our DFT code", "energy_above_hull_meV_per_atom": 62, "magnetic_order": "ferromagnetic", "kind_of_order_is_decided_in_this_method": false}, "notes_on_the_results": {"notes": ["The remaining notes are on the crystal's structure and ground state.", "The magnetic order is undecided, since the lowest states are too close to rank with confidence. DFT often gives a metal weak moments that the real one lacks, so this one's may not be real."]}, "run_times": {"this_property": ["Our DFT code, r²SCAN single point with Bader charges (10 atoms, 576 k-points, spin-polarised): 48 s on 16 vCPUs (AMD EPYC)."]}}